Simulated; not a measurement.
{"formula": "SnVSbO6", "space_group": "P4_2nm", "property": "Mössbauer parameters", "of": {"nucleus": "121Sb"}, "method": {"name": "r²SCAN", "program": "dft", "known_error": "In our tests its isomer shifts missed 16 measured ones by 0.5 mm/s on average, and its quadrupole couplings missed 83 measured ones of various elements, three of them Sb's, by 10% in the median."}, "notes": ["The parameters are for atoms at rest. Velocities are for the γ ray of 37.13 keV. They are calculated without the U, on the structure and in the magnetic order that r²SCAN+U gave. The coupling is eQVzz, for the ground level's tabulated quadrupole moment Q of −543 mb (Stone, IAEA, INDC(NDS)-0833, 2021).", "The hyperfine field rests on the calculated magnetic order, leaves out its orbital and dipolar parts, and isn't given as a value. At Sb in Pd₂MnSb it was 15% too large (Phys. Rev. C 13, OSTI 7362589).", "The isomer shift is against InSb, from the density at the nucleus by a straight line that is fitted to the measured shifts of 16 sites. In our tests that line put InSb itself at +0.47 mm/s, and not at zero. How well it ranks similar crystals hasn't been tested.", "Spin–orbit coupling is left out, which can move the gradients at and beside Sn and Sb. In our tests it moved some heavy elements' by next to nothing, and Bi's in Bi₂Se₃ by over half.", "The gradients are those of the magnetic state, whose order, uneven filling of the orbitals or slight distortion can give a site a gradient or an asymmetry that the structure's symmetry forbids.", "The remaining notes are on the crystal's structure and ground state.", "In our tests on oxides, the gap in r²SCAN with a U missed measured ones by 0.5 eV on average, and was about as often too wide as too narrow.", "r²SCAN+U can choose the wrong magnetic order, or give one to a crystal that really has none."], "caution": "The crystal's structure or ground state is in some doubt; see the notes after the results.", "values": {"sites": {"Sb": {"isomer_shift_mm_per_s": 7.85, "quadrupole_coupling_mm_per_s": -1.98, "Vzz_1e21_V_per_m2": 4.52, "asymmetry": 0.6, "Vzz_axis": "at right angles to c", "contact_hyperfine_field_T": null}}}, "structure": {"cell": {"a": 4.664, "c": 9.41}, "sites": [["Sn", "2a", 0, 0, 0], ["V", "2a", 0, 0, 0.3321], ["Sb", "2a", 0, 0, 0.6656], ["O", "4c", 0.1899, 0.1899, 0.5017], ["O", "4c", 0.1969, 0.1969, 0.8279], ["O", "4c", 0.1989, 0.1989, 0.1678]], "relaxed_in": "r²SCAN+U (U = 1 eV on V)", "starting_structure": "a guess, made by putting other elements into another crystal's structure, and relaxing or resizing it with learned potentials"}, "ground_state": {"method": "r²SCAN+U", "program": "dft", "energy_above_hull_meV_per_atom": 0, "magnetic_order": "antiferromagnetic"}, "notes_on_the_results": {"notes": ["At Sb the calculation gives a contact hyperfine field of size 25.1 T.", "By Löwdin's projections, Sb's valence shell holds 1.00 s and 1.74 p electrons, of which the p orbital along the axis of Vzz holds 0.57 electrons, and the two across it 0.58 each on average. These counts move charge from anions to cations, so they compare only between sites with like neighbours, and to about 0.03 electron. In our tests an imbalance of under 0.2 electron followed the gradient poorly. In a few test crystals an s electron was worth about −19 mm/s of shift, and a p electron +1.", "The remaining notes are on the crystal's structure and ground state.", "The electrons with a U may settle in several states, and this is the lowest that a search found in this cell."]}, "run_times": {"this_property": ["r²SCAN single point, 3 runs (36 atoms, spin-polarised): from 24 s (24 k-points) to 2.1 min (90 k-points) on 16 vCPUs (AMD EPYC), summing to 4.2 min.", "r²SCAN single point with electric field gradients (36 atoms, 90 k-points, spin-polarised): 85 s on 16 vCPUs (AMD EPYC).", "Together these used 89 vCPU-minutes."]}}